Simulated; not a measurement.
{"formula": "Ge4Te3S", "space_group": "P2/c", "property": "surface energy and band edges", "of": {"face": "(0 1 0)", "termination": "Te, with Te at 0.09 Å and 2 Ge at 0.35 Å beneath it as cut"}, "method": {"name": "r²SCAN+rVV10 on a slab, with HSE06 for the band edges that are marked so", "program": "dft", "known_error": "In our tests on ten faces, ionisation energies were on average 0.4 eV off in HSE06 and 0.8 in r²SCAN, and up to 1.1 and 1.7 too low (MgO), and seven faces' affinities 0.3 and 0.4 eV off on average, and up to 0.9 and 1.2; the surface energy is untested."}, "notes": ["The cut breaks 8.4 Ge–Te (3.06 Å) bonds per nm², besides 8.4 Ge–Te (3.39 Å) contacts, for the two new faces together.", "The slab is bare and stoichiometric. A learned potential (PET-OMat) chose its cut and starting positions, from which r²SCAN+rVV10 relaxed it, with its middle held. A reconstruction may have been missed.", "The values leave out spin–orbit coupling."], "caution": "Some of these results are doubtful; see the notes after them.", "values": {"surface_energy_J_per_m2": null, "ionisation_energy_eV": 4.43, "electron_affinity_eV": 4.04, "ionisation_energy_hse06_eV": 4.5, "electron_affinity_hse06_eV": 3.83, "gap_at_face_eV": 0.4, "tensile_surface_stress_averaged_over_directions_N_per_m": 0.5, "outer_atoms_move_out_from_slab_middle_A": {"Te": 0.07}}, "structure": {"cell": {"a": 7.114, "b": 8.612, "c": 7.163, "beta": 110.44}, "sites": [["Ge", "4g", 0.2469, 0.1478, 0.4915], ["Ge", "4g", 0.2774, 0.3375, 0.0244], ["Te", "2e", 0, 0.3674, 0.25], ["Te", "2e", 0, 0.8782, 0.25], ["Te", "2f", 0.5, 0.622, 0.25], ["S", "2f", 0.5, 0.1541, 0.25]], "relaxed_in": "r²SCAN+rVV10", "starting_structure": "a calculated one from the Alexandria database", "slab": {"atoms": 48, "thickness_A": 25.8, "surface_cell": {"a": 7.11, "b": 7.16, "gamma": 110.4}}}, "ground_state": {"method": "r²SCAN+rVV10", "program": "dft", "energy_above_hull_meV_per_atom": 79, "magnetic_order": "none"}, "notes_on_the_results": {"notes": ["Relaxed in a learned potential, the crystal would itself distort in this face's cell. That may have lowered the surface energy by up to 0.05 J/m², so it isn't given as a value. The slab's free planes may have distorted too, so its other values are less sure.", "Another cut of this face, which the learned potential puts about as low or lower, wasn't calculated to the end or failed a check.", "The remaining notes are on the crystal's structure and ground state.", "In r²SCAN+rVV10, a gap as narrow as this crystal's is often half the real one, or less."]}, "run_times": {"this_property": ["The learned potential PET-OMat, first guess at the structure, which DFT may not use (16 atoms): 7 s on 4 vCPUs (Intel Xeon).", "The learned potential PET-OMat, screening and relaxations of candidate slabs, 3 runs (at most 128 atoms): from 54 s (1 face) to 6.3 min (15 faces) on 16 vCPUs (AMD EPYC), summing to 8.7 min.", "r²SCAN+rVV10 relaxation in a fixed cell (32 atoms, 9 k-points, cell with vacuum, 5 steps): 4 s on one H100 GPU.", "r²SCAN+rVV10 relaxation in a fixed cell (32 atoms, 16 k-points, cell with vacuum, 5 steps): 90 s on 4 vCPUs (Intel Xeon 6975P-C).", "r²SCAN+rVV10 single point, 4 runs: from 37 s (16 atoms, 4×4×4 k-mesh) to 2.9 min (32 atoms, 16 k-points, cell with vacuum) on 4 vCPUs, summing to 5.6 min.", "r²SCAN+rVV10 relaxation in a fixed cell, 6 runs (cell with vacuum): from 29 s (32 atoms, 12 k-points, 5 steps) to 69 s (48 atoms, 12 k-points, 5 steps) on 16 vCPUs (AMD EPYC), summing to 4.7 min.", "r²SCAN+rVV10 single point, 11 runs: from 9 s (32 atoms, 9 k-points, cell with vacuum) to 63 s (48 atoms, 16 k-points, cell with vacuum) on 16 vCPUs (AMD EPYC), summing to 4.6 min.", "r²SCAN+rVV10 single point with band energies, 4 runs (48 atoms, 16 k-points, bands at 20 k-points, cell with vacuum): 56 to 91 s each on 16 vCPUs (AMD EPYC), summing to 4.6 min.", "r²SCAN+rVV10 single point with band energies, 2 runs (16 atoms, bands at 1 k-point): 23 s (40 k-points) and 25 s (48 k-points) on 4 vCPUs (AMD EPYC).", "HSE06 single point with band energies (16 atoms, 40 k-points, bands at 9 k-points): 76 s on 32 vCPUs (Intel Xeon).", "HSE06 single point, 4 runs (32 atoms, cell with vacuum): from 53 s (9 k-points) to 1.9 min (6 k-points) on 16 vCPUs (AMD EPYC), summing to 5.4 min.", "Together these used 8.7 vCPU-hours and 4 s of an H100.", "These runs were for 4 cuts of its faces together."]}}